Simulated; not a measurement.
{"material": "amorphous Sb₃₉Ge₂₂Te₃₉", "family": "selector and phase-change alloys", "design": {"base": "Sb", "second": "Ge", "second_percent": 22, "third": "Te", "third_percent": 39, "fourth": null, "fourth_percent": 0}, "nominal_atomic_percent": {"Ge": 22.0, "Sb": 39.0, "Te": 39.0}, "method": "One cell of this glass, which learned potentials quenched from the melt and DFT then relaxed. One cell's values scatter about the glass's. The melts were cooled under a load, which was chosen to bring six trial glasses near their measured densities. So fast a quench leaves more disorder than a real glass has, and the composition may really crystallise or unmix. VASP then calculated the cells in r²SCAN+rVV10 at one k-point, without spin. A cell counts as relaxed if no force is over 0.15 eV/Å. A learned potential proposes how the ions follow a strain or a field, and directions in which it slides are pinned. That can leave one cell's modulus a fifth too high. The moduli are Voigt's averages, an upper bound. Neighbours are counted within 0.4 Å of the sum of their covalent radii but not across four-membered rings, and their means are over the atoms. The mean bond length averages each kind of bond's median. The formation energy is from the elements' crystals and molecules, whose runs had their own cutoff and k-meshes, with no correction. The electrons' responses are plain r²SCAN's. The spectrum is of independent electrons on a finer mesh, with the empty bands raised by HSE06's shift. Tauc's line is fitted where α is 100,000 to 400,000 per cm. The index is at 1550 nm, from that spectrum alone. The index leaves out the defects' absorption, below the Tauc gap or under 0.25 eV in r²SCAN. A nearly gapless cell's index can be a fifth from the others'.", "check_against_measurements": {"summary": "Against measurements on chalcogenide films and glasses, this method's mean error, and its root-mean-square error in a change, were: density 3% low and 4% (32 cases, and 1 with no value); Young's modulus 14% low and 20% (32 cases); index 7% high and 11% (18 cases); dielectric constant κ 4% high and 24% (8 cases, and 2 with no value); Tauc gap 22% low and 29% (27 cases). Over amorphous materials of all sorts, they were 1% high and 2% for 50 bond lengths, and 1% high and 13% for 53 coordination numbers. Between like materials the Tauc gap did no better than predicting no change. There were too few cases to judge dielectric constant κ. No formation energy or thermal conductivity was compared.", "properties": {"density": {"bar": "met", "least_change_taken_as_resolved": "10%"}, "Young's modulus": {"bar": "missed, with an error in a change of 20%, against a bar of 13% and 44% for predicting no change", "least_change_taken_as_resolved": "22%"}, "refractive index": {"bar": "missed, with an error in a change of 11%, against a bar of 3.5% and 22% for predicting no change", "least_change_taken_as_resolved": "13%"}, "mean bond length": {"bar": "missed, with an error in a change of 2.7% among films, against a bar of 2% and 22% for predicting no change", "least_change_taken_as_resolved": "4%"}, "mean coordination number": {"bar": "missed, with an error in a change of 13% (15% among films), against a bar of 10% and 69% for predicting no change", "least_change_taken_as_resolved": "17%"}}, "failed": {"Tauc gap, between like materials": "an error in a change of 29%, against a bar of 9% and 24% for predicting no change"}}, "atoms_in_the_cell": {"Ge": 22, "Sb": 38, "Te": 38}, "density_g_per_cm3": 5.865, "youngs_modulus_gpa": 27.267, "mean_coordination": 3.0, "mean_bond_length_angstrom": 2.796, "formation_energy_ev_per_atom": 0.068, "bulk_modulus_gpa": 21.204, "shear_modulus_gpa": 10.604, "failures": [], "structure_from_the_learned_potential": {"cubic_cell_side_angstrom": 14.552, "positions_angstrom": {"Ge": [[1.614, 6.455, 3.255], [0.168, 4.455, 3.199], [4.33, 7.663, 11.597], [8.933, 7.148, 0.82], [2.378, 6.548, 5.586], [0.739, 14.175, 6.928], [3.537, 12.655, 5.995], [12.328, 13.088, 12.675], [7.055, 11.468, 4.745], [3.237, 5.505, 1.608], [9.073, 5.921, 3.039], [12.235, 0.049, 0.256], [3.874, 8.583, 5.853], [1.423, 2.612, 4.376], [11.599, 5.653, 10.37], [14.28, 4.275, 0.764], [4.341, 9.621, 9.978], [8.542, 12.883, 13.231], [13.669, 13.636, 8.745], [13.733, 2.221, 12.168], [12.186, 2.21, 5.765], [10.722, 11.102, 9.901]], "Sb": [[12.486, 7.896, 3.477], [10.578, 3.762, 2.497], [5.925, 8.407, 3.295], [10.859, 12.888, 3.326], [2.103, 8.963, 12.598], [13.83, 6.142, 11.658], [4.713, 3.577, 13.035], [7.017, 1.809, 12.952], [4.184, 1.921, 9.121], [13.345, 10.965, 9.285], [4.698, 11.099, 3.341], [3.13, 9.783, 0.677], [6.547, 2.642, 2.361], [1.24, 10.118, 4.661], [5.49, 12.62, 12.194], [11.738, 4.799, 14.503], [10.44, 9.176, 11.808], [9.456, 5.362, 11.899], [14.501, 12.871, 4.251], [8.415, 2.938, 10.668], [7.809, 0.032, 6.997], [7.691, 8.822, 5.764], [3.868, 2.883, 1.234], [8.216, 9.593, 1.756], [9.253, 4.586, 7.222], [6.376, 4.635, 6.967], [0.755, 7.719, 9.645], [1.729, 0.226, 2.851], [9.848, 6.856, 5.457], [0.563, 8.714, 2.242], [6.311, 12.467, 1.366], [8.348, 6.737, 9.602], [12.436, 4.918, 4.414], [7.585, 8.515, 11.717], [11.83, 12.092, 6.108], [13.497, 9.086, 6.071], [0.206, 3.795, 10.292], [4.381, 14.108, 14.5]], "Te": [[0.462, 1.908, 14.474], [13.574, 10.794, 12.129], [6.639, 5.138, 3.731], [9.346, 2.43, 5.419], [5.751, 1.818, 6.365], [8.063, 13.959, 4.198], [12.625, 0.849, 3.475], [9.553, 14.359, 0.721], [14.323, 14.358, 11.267], [6.246, 0.28, 10.095], [6.105, 4.467, 9.93], [1.542, 5.811, 14.143], [11.062, 7.721, 8.859], [2.893, 13.92, 8.445], [2.759, 9.95, 7.875], [3.409, 4.122, 5.437], [10.178, 10.936, 14.059], [13.208, 11.915, 1.803], [0.409, 2.256, 6.816], [2.045, 12.599, 0.436], [12.206, 3.564, 8.933], [11.499, 0.037, 7.557], [11.578, 7.649, 0.571], [4.242, 14.44, 3.968], [5.966, 12.244, 7.05], [6.841, 10.591, 9.956], [7.861, 3.874, 0.197], [0.049, 6.532, 6.991], [5.819, 7.635, 7.539], [5.824, 10.365, 14.06], [2.998, 6.054, 9.889], [9.533, 11.016, 7.545], [2.885, 1.874, 11.76], [10.224, 13.505, 11.024], [4.976, 7.175, 0.648], [2.896, 11.464, 11.341], [10.19, 9.916, 3.776], [11.272, 2.032, 12.974]]}}, "structure_relaxed_by_dft": {"cubic_cell_side_angstrom": 14.636, "positions_angstrom": {"Ge": [[1.608, 6.483, 3.314], [0.257, 4.411, 3.272], [4.386, 7.611, 11.673], [8.976, 7.214, 0.977], [2.346, 6.739, 5.663], [0.699, 14.11, 6.833], [3.502, 12.589, 6.171], [12.396, 13.071, 12.769], [7.189, 11.525, 4.732], [3.256, 5.562, 1.674], [9.184, 5.954, 3.187], [12.241, 0.273, 0.078], [3.849, 8.758, 5.96], [1.763, 2.62, 4.298], [11.717, 5.595, 10.427], [14.405, 4.35, 0.821], [4.416, 9.641, 10.063], [8.65, 13.041, 13.294], [13.73, 13.855, 8.745], [13.843, 2.221, 12.134], [12.2, 2.102, 5.732], [10.74, 11.24, 9.927]], "Sb": [[12.639, 7.866, 3.492], [10.719, 3.819, 2.494], [6.109, 8.534, 3.398], [10.855, 13.075, 3.103], [2.242, 8.99, 12.746], [13.929, 6.12, 11.772], [4.734, 3.679, 13.2], [7.01, 1.859, 13.025], [4.116, 1.929, 9.281], [13.302, 11.198, 9.086], [4.737, 11.385, 3.365], [3.365, 9.582, 0.729], [6.622, 2.758, 2.28], [1.237, 10.055, 4.649], [5.576, 12.678, 12.328], [11.884, 4.893, 14.609], [10.592, 9.314, 11.881], [9.479, 5.327, 11.873], [14.473, 12.617, 4.148], [8.434, 2.886, 10.7], [7.79, 0.157, 6.923], [7.689, 8.613, 5.902], [3.884, 2.958, 1.314], [8.426, 9.696, 2.006], [9.254, 4.438, 7.437], [6.382, 4.574, 7.033], [0.703, 7.894, 9.845], [1.598, 14.421, 2.673], [9.933, 6.75, 5.724], [0.632, 8.686, 2.18], [6.41, 12.632, 1.37], [8.49, 6.882, 9.64], [12.544, 4.89, 4.442], [7.737, 8.681, 11.764], [11.655, 12.256, 6.154], [13.525, 9.129, 6.1], [0.279, 3.818, 10.295], [4.475, 14.282, 14.557]], "Te": [[0.336, 1.94, 14.535], [13.703, 10.871, 11.917], [6.673, 5.193, 3.773], [9.322, 2.47, 5.431], [5.627, 1.826, 6.37], [8.091, 14.14, 4.164], [12.556, 0.722, 3.416], [9.549, 0.006, 0.681], [14.47, 14.432, 11.294], [6.098, 0.142, 10.205], [6.053, 4.326, 9.955], [1.646, 5.812, 14.211], [11.208, 7.743, 8.963], [2.798, 13.96, 8.476], [2.717, 10.035, 8.035], [3.29, 4.334, 5.823], [10.307, 11.101, 14.091], [13.224, 11.896, 1.665], [0.33, 2.082, 6.582], [2.087, 12.786, 0.354], [12.333, 3.575, 8.908], [11.473, 0.114, 7.596], [11.646, 7.676, 0.601], [4.099, 14.331, 4.0], [6.015, 12.352, 7.046], [6.906, 10.696, 9.959], [7.852, 4.088, 0.101], [0.067, 6.754, 7.159], [5.748, 7.585, 7.671], [6.072, 10.39, 14.274], [2.936, 6.183, 9.912], [9.451, 11.134, 7.628], [2.821, 2.05, 11.905], [10.311, 13.622, 11.085], [5.075, 7.223, 0.767], [3.016, 11.543, 11.489], [10.481, 9.689, 4.038], [11.329, 2.108, 12.821]]}}, "run_times": ["melt and quench on a learned NEP in LAMMPS, and an anneal on PET-MAD-S 1.6, 6 runs (98 to 102 atoms): 1,217 to 1,682 s each on 4 vCPUs (AMD EPYC).", "r²SCAN+rVV10 relaxation in VASP, 6 runs (98 to 102 atoms): 590 to 1,176 s each on 16 vCPUs (AMD EPYC, Intel Xeon).", "r²SCAN response to a field in VASP, 2 runs (98 to 102 atoms): 1,984 to 3,101 s each on 16 vCPUs (Intel Xeon).", "r²SCAN+rVV10 elastic constants in VASP, 6 runs (98 to 102 atoms): 835 to 2,023 s each on 16 vCPUs (AMD EPYC, Intel Xeon).", "HSE06 levels in VASP, 4 runs (98 to 102 atoms): 138 to 380 s each on 16 vCPUs (AMD EPYC).", "r²SCAN optical spectrum in VASP, 4 runs (98 to 102 atoms): 411 to 781 s each on 16 vCPUs (AMD EPYC, Intel Xeon).", "r²SCAN+rVV10 force constants in VASP (102 atoms): 785 s on 16 vCPUs (AMD EPYC).", "r²SCAN response to a field in VASP, with no result, 2 runs: 88 to 117 s each on 16 vCPUs (AMD EPYC)."]}